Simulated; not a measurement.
{"formula": "CoPd6Zn", "space_group": "P4/mmm", "property": "plasma frequency and Fermi velocity", "method": {"name": "r²SCAN", "program": "The DFT code and BoltzTraP2 26.3.1", "known_error": "In our tests on 28 metals, its plasma frequencies missed the measured ones by 13% in the median and were mostly too high, most of all in the magnets Fe and FeSn, at 1.7 and 2.6 times the measured."}, "notes": ["BoltzTraP2 interpolated the bands from 2763 irreducible k-points. The sums over the Fermi surface are at 300 K, without spin–orbit coupling. The plasma frequency is Drude's, unscreened. All electrons are taken to have one mean free path λ, which isn't calculated. Correlations that make electrons heavier are left out.", "These are the figures of the magnetic order that is given, and can change much with that order.", "The remaining notes are on the crystal's structure and ground state.", "r²SCAN puts the magnetic metals Cr, Fe and Co too low in energy beside many of their compounds, so one that has been made can seem unstable, most of all where that element is among its competing phases.", "r²SCAN can give a metal moments that are too large, or that the real one lacks, and can choose the wrong order."], "structure": {"cell": {"a": 3.835, "c": 7.811}, "sites": [["Co", "1a", 0, 0, 0], ["Pd", "1c", 0.5, 0.5, 0], ["Pd", "1d", 0.5, 0.5, 0.5], ["Pd", "4i", 0, 0.5, 0.2471], ["Zn", "1b", 0, 0, 0.5]], "relaxed_in": "r²SCAN", "starting_structure": "a calculated one from the Alexandria database"}, "values": {"plasma_frequency_eV": 5.52, "rms_fermi_velocity_1e5_m_per_s": 4.14, "resistivity_times_mean_free_path_1e-16_ohm_m2": 8.37, "lowest_plasma_frequency_eV": 4.93, "highest_plasma_frequency_eV": 5.79, "resistivity_times_mean_free_path_along_best_axis_1e-16_ohm_m2": 7.53, "resistivity_times_mean_free_path_along_worst_axis_1e-16_ohm_m2": 10.8, "spin_polarisation_of_current_percent": 26}, "ground_state": {"method": "r²SCAN", "program": "dft", "energy_above_hull_meV_per_atom": 35, "magnetic_order": "ferromagnetic"}, "notes_on_the_results": {"notes": ["The plasma frequency is 5.79 eV in the ab plane and 4.93 along c, with a root mean square of 5.52.", "The resistivity times λ is 7.53 × 10⁻¹⁶ Ω m² in the ab plane and 10.8 along c, with a harmonic mean of 8.37.", "The mean plasma frequency is 4.38 eV for the majority spin and 3.35 eV for the minority spin, which add in squares. In these sums the two spins have 0.31 and 0.66 states per eV and atom, with root-mean-square velocities of 5.84 and 3.04 × 10⁵ m/s. With one relaxation time, the current's spin polarisation is 26%, in favour of the majority spin."]}, "run_times": {"this_property": ["r²SCAN single point with band energies, 16 runs (8 atoms, 810 k-points, spin-polarised): from 10 s (bands at 175 k-points) to 29 s (bands at 320 k-points) on 16 vCPUs (AMD EPYC), summing to 5.5 min.", "BoltzTraP2, band interpolation and Boltzmann transport, 5 runs (8 atoms, 15 bands): from 19 s (72 irreducible k-points) to 68 s (2,763 irreducible k-points) on 4 vCPUs (AMD EPYC), summing to 2.9 min.", "Together these used 1.7 vCPU-hours."]}}